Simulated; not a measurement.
{"formula": "Mg6Ni5", "space_group": "Immm", "property": "plasma frequency and Fermi velocity", "method": {"name": "r²SCAN", "program": "The DFT code and BoltzTraP2 26.3.1", "known_error": "In our tests on 28 metals, its plasma frequencies missed the measured ones by 13% in the median and were mostly too high, most of all in the magnets Fe and FeSn, at 1.7 and 2.6 times the measured."}, "notes": ["BoltzTraP2 interpolated the bands from 1513 irreducible k-points. The sums over the Fermi surface are at 300 K, without spin–orbit coupling. The plasma frequency is Drude's, unscreened. All electrons are taken to have one mean free path λ, which isn't calculated. Correlations that make electrons heavier are left out."], "values": {"plasma_frequency_eV": 4.14, "rms_fermi_velocity_1e5_m_per_s": 5.34, "resistivity_times_mean_free_path_1e-16_ohm_m2": 16.7, "lowest_plasma_frequency_eV": 3.21, "highest_plasma_frequency_eV": 4.87, "resistivity_times_mean_free_path_along_best_axis_1e-16_ohm_m2": 12.8, "resistivity_times_mean_free_path_along_worst_axis_1e-16_ohm_m2": 25.5}, "structure": {"cell": {"a": 4.305, "b": 5.912, "c": 12.91}, "sites": [["Mg", "4g", 0, 0.2574, 0], ["Mg", "8l", 0, 0.2457, 0.3352], ["Ni", "2b", 0, 0.5, 0.5], ["Ni", "4i", 0, 0, 0.1626], ["Ni", "4j", 0.5, 0, 0.3255]], "relaxed_in": "r²SCAN", "starting_structure": "a calculated one from the Alexandria database"}, "ground_state": {"method": "r²SCAN", "program": "dft", "energy_above_hull_meV_per_atom": 89, "magnetic_order": "none"}, "notes_on_the_results": {"notes": ["The plasma frequency is 4.87 eV along a, 4.17 along c and 3.21 along b, with a root mean square of 4.14. On their own k-mesh, these sums have 0.34 states per eV and atom at the Fermi level.", "The resistivity times λ is 12.8 × 10⁻¹⁶ Ω m² along a, 16.0 along c and 25.5 along b, with a harmonic mean of 16.7."]}, "run_times": {"this_property": ["r²SCAN single point with band energies, 8 runs (11 atoms, 243 k-points): from 5 s (bands at 93 k-points) to 33 s (bands at 320 k-points) on 16 vCPUs, summing to 2.4 min.", "BoltzTraP2, band interpolation and Boltzmann transport, 4 runs (11 atoms): from 8 s (6 bands, 93 irreducible k-points) to 15 s (7 bands, 1,513 irreducible k-points) on 4 vCPUs (AMD EPYC), summing to 42 s.", "Together these used 42 vCPU-minutes."]}}